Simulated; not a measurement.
{"formula": "RaSi2P2", "space_group": "P4_2mc", "property": "relaxed structure and formation energy", "method": {"name": "r²SCAN", "program": "dft", "known_error": "On compounds other than oxides and halides in our tests, it missed measured formation enthalpies by 0.06 eV per atom and volumes by 1.6% on average."}, "notes": ["A learned potential took the relaxation's first steps, and DFT finished it. No distortion of lower symmetry was looked for, except any that an order of spins or orbitals brings, so the crystal may be unstable against one.", "The values with spin–orbit coupling rest on a further run, with no atom moved. All the others leave it out.", "The hull is built from a list of measured and predicted phases of these elements, in the same method. Most of those were relaxed by a learned potential and then loosely by DFT, which in a few left the potential's cell as it was.", "A label such as Ra1 counts that element's sites, in the structure's order.", "The formation energy is relative to bcc Ra, diamond Si and black P (measured enthalpies usually start from red P or else from white P, which lies higher).", "Our list of phases has no other structure of this formula, so none was compared.", "Nearly all the compounds of Ra from which the hull is built are copies of like elements' compounds, so a missing competing phase is likelier than usual.", "Radium has no stable isotope, so this crystal is radioactive.", "The gap in r²SCAN is typically 20 to 30% too narrow, by our tests."], "values": {"formation_energy_eV_per_atom": -0.645, "energy_above_hull_meV_per_atom": 3, "cohesive_energy_eV_per_atom": 4.16, "band_gap_eV": 1.16, "gap_is_direct": false, "least_direct_gap_eV": 1.31, "density_g_per_cm3": 4.68, "volume_Å3_per_atom": 24.44, "magnetic_order": "none", "formation_energy_with_spin_orbit_eV_per_atom": -0.646, "band_gap_with_spin_orbit_eV": 1.16, "least_direct_gap_with_spin_orbit_eV": 1.31, "dimensions_of_bonding": 3, "is_polar": true, "nearest_neighbours_Å": {"Si–P": 2.25, "Ra–P": 3.39}, "neighbours": {"Ra1": "8 P (4 at 3.39 and 4 at 3.47 Å) [RaP₈ cube]", "Ra2": "8 P (4 at 3.39 and 4 at 3.47 Å) [RaP₈ cube]", "Si1": "2 P at 2.25 Å and 2 Si at 2.41 and 2.56 Å", "Si2": "2 P at 2.26 Å and 2 Si at 2.41 and 2.49 Å", "P": "2 Si at 2.25 and 2.26 Å (104° apart) and 4 Ra (2 at 3.39 and 2 at 3.47 Å)"}, "shortest_distances_of_other_pairs_Å": {"Ra–Si": 3.75, "Ra–Ra": 3.81}, "lowest_mixture_of_other_formulas": [{"formula": "Ra3Si4P6", "space_group": "P2_1/m", "share_of_atoms": 0.867, "formation_energy_eV_per_atom": -0.748, "structure_is_by_analogy": true}, {"formula": "Si", "share_of_atoms": 0.133}], "energy_above_that_mixture_meV_per_atom": 3}, "structure": {"cell": {"a": 7.604, "c": 8.455}, "sites": [["Ra", "2a", 0, 0, 0], ["Ra", "2c", 0, 0.5, 0.0308], ["Si", "4e", 0.1686, 0.5, 0.6137], ["Si", "4e", 0.336, 0.5, 0.3716], ["P", "8f", 0.2415, 0.2611, 0.7574]], "relaxed_in": "r²SCAN", "before_relaxation": {"source": "a guess, made by putting other elements into another crystal's structure, with its cell estimated from like compounds, by learned potentials and a fit to DFT's volumes", "space_group": "P4_2mc", "cell": {"a": 7.637, "c": 8.529}, "sites": [["Ra", "2a", 0, 0, 0], ["Ra", "2c", 0, 0.5, 0.0319], ["Si", "4e", 0.1695, 0.5, 0.6174], ["Si", "4e", 0.3381, 0.5, 0.3766], ["P", "8f", 0.2444, 0.2619, 0.759]]}}, "notes_on_the_results": {"notes": ["Through its 8 P, Ra1 shares faces with 4 Ra, and edges with 4 Ra. Through its 8 P, Ra2 shares faces with 2 Ra, edges with 4 Ra, and corners with 8 Ra. That count leaves out Si.", "The relaxed crystal is itself among the listed phases, one built by analogy with a form of BaGe₂P₂.", "No moments survive from a start with parallel spins.", "The band gap is indirect, from Γ to M. The least direct gap lies at Γ."]}, "run_times": {"relaxation_and_ground_state": ["The learned potential PET-MAD, first guess at the structure, which DFT may not use (20 atoms): 13 s on 4 vCPUs (AMD EPYC).", "r²SCAN single point, 3 runs (20 atoms): from 23 s (3×3×3 k-mesh) to 81 s (3×3×3 k-mesh, spin-polarised) on 4 vCPUs (Intel Xeon), summing to 2.5 min.", "r²SCAN relaxation (20 atoms, 3×3×3 k-mesh, 5 steps): 88 s on 4 vCPUs (Intel Xeon).", "r²SCAN single point with band energies (20 atoms, 3×3×3 k-mesh, bands at 34 k-points): 33 s on 16 vCPUs (Intel Xeon).", "r²SCAN single point with band energies (20 atoms, 3×3×3 k-mesh, bands at 13 k-points): 54 s on 4 vCPUs (Intel Xeon).", "r²SCAN+SOC single point with band energies (20 atoms, 3×3×3 k-mesh, bands at 10 k-points): 81 s on 16 vCPUs (Intel Xeon).", "Together these used 51 vCPU-minutes."]}}